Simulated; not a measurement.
{"formula": "La4Ti5Si4O22", "space_group": "C2/m", "property": "phonon spectrum", "method": {"name": "harmonic phonons by finite displacements in r²SCAN+U", "program": "Our DFT code for the forces and phonopy 4.13 for the interpolation, with our own scripts for the force constants and sums", "known_error": "In our tests of r²SCAN, 11 of 136 crystals with a measured structure had an imaginary mode, and in 7 crystals whose lowest mode was at 20i to 73i cm⁻¹, VASP's lay within 9 cm⁻¹ of it."}, "notes": ["The force constants are from frozen waves at 8 distinct wavevectors, on a superlattice that is at least 11 Å across.", "Its magnetic state has less symmetry than its space group, as has any distortion that comes with it, which can split modes, and where it makes two kinds of one named point, the softer is listed.", "The LO–TO splitting is from Born charges and ε∞ found by perturbation theory in our DFT code with PBEsol+U, on the crystal as relaxed in PBEsol+U, with a U of 4 eV on Ti, so the longitudinal modes and the highest frequency are less sure than the rest.", "The optical frequencies at Γ are without the shift of the longitudinal modes.", "The zone's boundary is listed only where a wave doubles the cell.", "The forces are those of its calculated ferrimagnetic order at 0 K.", "The dispersion's lines are in the reciprocal axes of the conventional cell, and run from Γ up to the wave that doubles the primitive cell. A point with * is interpolated, which is least sure for the lowest branches, and can make a real mode imaginary. At ζ = 0 the longitudinal modes have their shift for that direction. The moments make some equivalent directions unlike. Each line is only one of those, and its indices don't say which. Only the lowest and the highest modes are listed, and … stands for the rest.", "A negative frequency is an imaginary one.", "Wavevectors q are in the reciprocal axes of the conventional cell.", "The remaining notes are on the crystal's structure and ground state.", "r²SCAN+U can choose the wrong magnetic order, or give one to a crystal that really has none.", "A U can give moments to a compound with one d electron that really has none, as it does the metal SrVO₃, and VO₂, whose ions really pair."], "caution": "Some of these results are doubtful; see the notes after them.", "values": {"has_imaginary_modes": true, "most_imaginary_frequency_cm-1": -38, "most_imaginary_at": "q = (1, 0, 0)", "highest_frequency_cm-1": 1181, "optical_frequencies_at_gamma_cm-1": [51, 65, 85, 85, 87, 94, 107, 110, 116, 118, 120, 127, 143, 143, 145, 152, 163, 166, 168, 169, 173, 176, 178, 179, 207, 215, 218, 219, 228, 236, 248, 249, 251, 257, 264, 269, 272, 274, 286, 291, 296, 307, 309, 312, 324, 332, 334, 338, 339, 354, 355, 358, 362, 364, 372, 388, 390, 391, 396, 415, 418, 425, 429, 436, 439, 442, 449, 466, 468, 471, 476, 477, 481, 498, 509, 512, 513, 536, 537, 540, 547, 552, 565, 576, 606, 658, 668, 674, 846, 859, 873, 876, 914, 924, 926, 940, 983, 999, 1034, 1051, 1143, 1148], "highest_longitudinal_frequency_at_gamma_cm-1": 1181, "frequencies_at_zone_boundary_cm-1": {"q = (1, 0, 0)": [-38, 39, 83, 86, 92, 93, 96, 105, 111, 117, 117, 122, 127, 133, 136, 138, 142, 153, 154, 155, 165, 169, 175, 180, 194, 198, 200, 206, 215, 216, 218, 224, 234, 235, 239, 249, 258, 262, 266, 268, 277, 278, 286, 295, 303, 304, 306, 313, 320, 338, 343, 352, 355, 363, 366, 369, 378, 379, 381, 392, 400, 406, 411, 417, 417, 433, 435, 437, 441, 444, 460, 467, 472, 480, 482, 494, 502, 506, 508, 517, 520, 536, 546, 547, 566, 580, 585, 635, 666, 679, 682, 867, 867, 874, 875, 922, 924, 924, 944, 990, 997, 1009, 1072, 1143, 1166], "q = (1, 0, 1/2)": [-31, 41, 81, 85, 86, 97, 97, 99, 107, 109, 118, 124, 130, 131, 134, 139, 149, 151, 153, 158, 159, 177, 182, 186, 189, 198, 202, 203, 205, 211, 220, 226, 230, 237, 238, 241, 259, 262, 268, 269, 277, 284, 293, 297, 297, 307, 308, 315, 319, 333, 346, 354, 357, 363, 365, 375, 378, 380, 381, 386, 397, 399, 411, 412, 426, 435, 436, 439, 439, 441, 468, 471, 480, 482, 488, 490, 494, 496, 503, 511, 520, 531, 542, 552, 562, 584, 597, 637, 663, 670, 690, 860, 874, 875, 876, 924, 924, 929, 938, 987, 998, 1009, 1072, 1142, 1167], "q = (0, 0, 1/2)": [23, 58, 60, 61, 66, 79, 80, 97, 102, 103, 105, 112, 116, 123, 126, 127, 145, 146, 147, 152, 157, 164, 165, 180, 182, 192, 200, 211, 218, 219, 219, 226, 231, 248, 251, 253, 254, 266, 270, 274, 283, 287, 296, 296, 304, 307, 315, 320, 332, 337, 345, 354, 354, 357, 358, 364, 366, 371, 383, 390, 392, 399, 421, 422, 425, 428, 437, 441, 446, 449, 460, 470, 471, 475, 477, 498, 504, 507, 516, 517, 537, 541, 549, 552, 563, 575, 578, 646, 658, 669, 675, 847, 859, 873, 876, 924, 926, 937, 938, 988, 999, 1050, 1059, 1143, 1174], "q = (1/2, 1/2, 0)": [71, 74, 85, 86, 90, 97, 101, 108, 115, 119, 120, 124, 132, 133, 143, 146, 151, 159, 161, 162, 173, 182, 191, 191, 207, 213, 214, 216, 218, 231, 236, 242, 244, 251, 253, 256, 258, 264, 273, 274, 280, 283, 286, 295, 300, 307, 309, 315, 322, 328, 329, 331, 341, 351, 356, 372, 374, 384, 393, 400, 402, 405, 406, 417, 419, 423, 426, 430, 431, 446, 468, 471, 481, 483, 485, 490, 504, 511, 518, 522, 537, 539, 542, 548, 554, 572, 573, 612, 623, 660, 674, 851, 854, 877, 896, 918, 932, 947, 950, 985, 1011, 1013, 1055, 1142, 1145], "q = (1/2, 1/2, 1/2)": [74, 82, 83, 85, 94, 94, 97, 108, 108, 118, 125, 130, 132, 139, 140, 145, 150, 155, 157, 163, 170, 179, 185, 202, 208, 211, 217, 222, 223, 224, 236, 237, 246, 251, 257, 257, 261, 263, 274, 276, 278, 281, 283, 286, 300, 303, 314, 314, 322, 326, 327, 338, 343, 351, 356, 370, 378, 379, 387, 396, 402, 403, 413, 420, 424, 426, 427, 430, 434, 449, 466, 467, 474, 478, 490, 500, 501, 511, 514, 515, 538, 538, 547, 548, 555, 567, 580, 609, 624, 660, 674, 851, 854, 878, 896, 918, 929, 951, 951, 984, 1011, 1013, 1055, 1142, 1145]}, "dispersion_cm-1": {"(ζ, 0, 0)": {"ζ = 0": [0, 0, 0, 51, 65, 85, 87, 87, 94, 108, 110, 116, 118, 120, 127, 143, 144, "…", 999, 1051, 1055, 1143, 1158], "ζ = 1/2*": [17, 40, 50, 71, 79, 88, 93, 97, 100, 112, 113, 122, 123, 129, 131, "…", 1001, 1022, 1069, 1142, 1163], "ζ = 1": [-38, 39, 83, 86, 92, 93, 96, 105, 111, 117, 117, 122, 127, 133, 136, "…", 997, 1009, 1072, 1143, 1166]}, "(0, ζ, 0)": {"ζ = 0": [0, 0, 0, 51, 73, 85, 87, 94, 105, 107, 111, 116, 118, 120, 127, 143, 144, "…", 999, 1034, 1051, 1143, 1148], "ζ = 1/2*": [66, 72, 83, 87, 95, 101, 104, 110, 112, 116, 120, 124, 129, 135, 143, "…", 1009, 1016, 1054, 1140, 1146], "ζ = 1": [-38, 39, 83, 86, 92, 93, 96, 105, 111, 117, 117, 122, 127, 133, 136, "…", 997, 1009, 1072, 1143, 1166]}, "(0, 0, ζ)": {"ζ = 0": [0, 0, 0, 51, 65, 85, 85, 87, 94, 107, 110, 116, 118, 120, 127, 143, 144, "…", 999, 1051, 1056, 1143, 1172], "ζ = 1/4*": [20, 32, 50, 57, 70, 78, 79, 92, 97, 101, 106, 116, 120, 124, 124, "…", 999, 1050, 1058, 1143, 1173], "ζ = 1/2": [23, 58, 60, 61, 66, 79, 80, 97, 102, 103, 105, 112, 116, 123, 126, "…", 999, 1050, 1059, 1143, 1174]}}, "density_of_states": {"bin_width_cm-1": 100, "percent_of_modes": [6, 18, 18, 15, 15, 10, 4, 0, 4, 5, 3, 2], "percent_imaginary": 0.1}, "mean_frequency_cm-1": null, "zero_point_energy_meV_per_atom": null, "vibrational_entropy_J_per_K_mol_atoms": null, "isochoric_heat_capacity_J_per_K_mol_atoms": null}, "structure": {"cell": {"a": 13.616, "b": 5.727, "c": 11.164, "beta": 100.71}, "sites": [["La", "4i", 0.1432, 0, 0.2585], ["La", "4i", 0.4298, 0, 0.2544], ["Ti", "2a", 0, 0, 0], ["Ti", "2b", 0, 0.5, 0], ["Ti", "2c", 0, 0, 0.5], ["Ti", "4e", 0.25, 0.25, 0], ["Si", "4i", 0.2038, 0, 0.7294], ["Si", "4i", 0.3608, 0, 0.544], ["O", "4i", 0.0901, 0, 0.6584], ["O", "4i", 0.1498, 0, 0.0214], ["O", "4i", 0.2806, 0, 0.6356], ["O", "4i", 0.3116, 0, 0.4031], ["O", "4i", 0.3592, 0, 0.0262], ["O", "8j", 0.0218, 0.2563, 0.1311], ["O", "8j", 0.0709, 0.2683, 0.4131], ["O", "8j", 0.2245, 0.2347, 0.8117]], "relaxed_in": "r²SCAN+U (U = 1.4 eV on Ti)", "starting_structure": "a calculated one from the Materials Project"}, "ground_state": {"method": "r²SCAN+U", "program": "our DFT code", "energy_above_hull_meV_per_atom": 0, "magnetic_order": "ferrimagnetic", "kind_of_order_is_decided_in_this_method": false}, "notes_on_the_results": {"notes": ["There are imaginary modes at 2 of the 8 wavevectors that were calculated. The lowest calculated mode is 38i cm⁻¹ at the zone-boundary point q = (1, 0, 0). It has 50% of its kinetic energy on La and 49% on O, and moves the atoms mostly along b. O moves furthest. So the crystal would distort at 0 K, unless zero-point motion prevents it. Heat can make such a structure stable, which harmonic phonons can't show.", "The sums over the modes don't count as values, since they need every mode to be real. With every imaginary mode taken as a real one of the same size, the sums over the zone give a mean frequency of 406 cm⁻¹, a zero-point energy of 75.5 meV per atom, and at 298 K an entropy of 18.3 and a heat capacity of 18.1 J/(K·mol of atoms). The lowest gap in the spectrum runs from 690 to 846 cm⁻¹.", "The remaining notes are on the crystal's structure and ground state.", "The magnetic order is undecided, since the lowest states are too close to rank with confidence."]}, "run_times": {"this_property": ["Our DFT code, r²SCAN+U single point, 503 runs (spin-polarised): from 98 s (35 atoms, 144 k-points) to 11 min (70 atoms, 72 k-points) on 16 vCPUs, summing to 47 h.", "Our DFT code, PBEsol+U single point, 3 runs (35 atoms, spin-polarised): from 14 s (24 k-points) to 40 s (100 k-points) on 16 vCPUs (AMD EPYC), summing to 72 s.", "Our DFT code, PBEsol+U search for the lowest filling of the orbitals (35 atoms, 6 k-points, spin-polarised, light settings): 2.8 min on 4 vCPUs (AMD EPYC).", "Our DFT code, PBEsol+U relaxation (35 atoms, 24 k-points, spin-polarised, 8 steps): 39 s on 16 vCPUs (AMD EPYC).", "Our DFT code, PBEsol+U single point with band energies, 2 runs (35 atoms, 100 k-points, spin-polarised): 55 s (bands at 29 k-points) and 82 s (bands at 109 k-points) on 16 vCPUs (AMD EPYC).", "Our DFT code, PBEsol+U DFPT permittivity and Born charges with their ground state (35 atoms, 72 k-points, further k-points of its own for the field's response, spin-polarised): 15 min on 16 vCPUs (AMD EPYC).", "phonopy, phonon spectrum and thermal properties from given force constants (35 atoms): 21 s on 4 vCPUs (AMD EPYC).", "phonopy, phonon density of states from given force constants (35 atoms): 7 s on 4 vCPUs (AMD EPYC).", "phonopy, phonon dispersion from given force constants (35 atoms): 2 s on 4 vCPUs (AMD EPYC).", "Together these used 754 vCPU-hours."]}}